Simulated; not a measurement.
{"formula": "Y2TaNbGe2", "space_group": "P-4m2", "property": "magnetic moments under pressure", "method": {"name": "r²SCAN, from cells of slightly less and more volume with the shape and atoms relaxed, at 0 K", "program": "dft", "known_error": "In our tests of r²SCAN on three strongly magnetic metals, the net moment's fall with pressure was within 12% of the measured one in two of them, but three times too small in YFe₂, and in 29 crystals whose d ln m/d ln V was 1 or more, another meta-GGA found no magnetic order in half, and typically differed by a factor of two in the rest."}, "notes": ["The values leave out spin–orbit coupling.", "The remaining notes are on the crystal's structure and ground state.", "r²SCAN can give a metal moments that are too large, or that the real one lacks, and can choose the wrong order."], "values": {"log_moment_slope_with_log_volume": -0.18, "hydrostatic_bulk_modulus_GPa": 109}, "structure": {"cell": {"a": 4.009, "c": 7.897}, "sites": [["Y", "2g", 0, 0.5, 0.3527], ["Ta", "1a", 0, 0, 0], ["Nb", "1b", 0.5, 0.5, 0], ["Ge", "2g", 0, 0.5, 0.7582]], "relaxed_in": "r²SCAN", "starting_structure": "a calculated one from the Open Quantum Materials Database"}, "ground_state": {"method": "r²SCAN", "program": "dft", "energy_above_hull_meV_per_atom": 4, "magnetic_order": "ferromagnetic"}, "notes_on_the_results": {"notes": ["With 2% less and more volume (steps of 0.02 in ln V), and the shape and atoms relaxed, in the same magnetic order, the pressure changes by +2.28 and −2.08 GPa, which is a bulk modulus of 109 GPa. Each 1% of volume changes a by 0.30% and c by 0.40%.", "The integral of the spin density's size, which is 0.25 μB per atom, changes by +0.12% when squeezed and by −0.60% when stretched, so d ln m/d ln V is −0.18. The net moment changes by +0.002 and −0.009 μB per formula unit."]}, "run_times": {"this_property": ["r²SCAN relaxation in a fixed cell, 5 runs (6 atoms, 720 k-points, spin-polarised): from 13 s (1 step) to 26 s (4 steps) on 16 vCPUs (AMD EPYC), summing to 93 s."]}}